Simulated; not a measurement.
{"formula": "InAlP2", "space_group": "P-4m2", "property": "a dopant's or impurity's charge states, levels and formation energy", "of": {"defect": "interstitial Ar"}, "series": ["Guests between the atoms in InAlP2 (P-4m2)", "Ar between the atoms in different crystals"], "results": {"r²SCAN": {"method": {"name": "r²SCAN supercell at one k-point, searched from several starting structures in PBEsol, corrected for its size, and set against HSE06's band edges, with the energies of the states that are stable or nearly so from a larger supercell of 96 atoms", "program": "VASP 6.6.1 for the supercells and the alignment of the band edges, and our DFT code for the host's permittivities, gap in HSE06 and competing phases, with our own scripts for the search, the relaxations and the size correction", "known_error": "As it's run here, against 10 measured levels of interstitials (all in Si or Ge), this method was 0.08 eV off on average, or 7% of the gap (18% at worst), where guessing mid-gap is 27% off. Any that it didn't find in the gap (2) count as at its edge. That passed our mark. The tests of the method as it's run here weren't blind: the calculation, and our rules for which values count, were refined after results on those cases had been seen, though nothing was fitted to them. Formation energies were checked only for 8 interstitial 3d metals in Si, and were 0.43 eV (16%) from measured ones on average, and mostly too low.", "formation_energies": "They are VASP's, all lowered by 0.03 eV, which is our DFT code's difference from it on single points at a charge of 0, each with its own elements. That is because VASP's PAW files here are lighter."}, "values": {"host_band_gap_in_HSE06_eV": 2.27, "stable_charges": [2, 0], "further_charges_may_be_stable": true, "transition_levels": [{"charges": "+2/0", "above_valence_band_eV": 0.56, "below_conduction_band_eV": 1.7}], "formation_energy_with_fermi_level_at_valence_band_top_eV": {"+4": 4.56, "+2": 3.59, "+1": 4.21, "0": 4.71}, "formation_energy_with_fermi_level_in_mid_gap_eV": 4.71, "growth_for_these_energies": {"favours_the_defect": "most", "chemical_potentials_from_elements_at_0_K_eV": {"Ar": 0.0}, "in_equilibrium_with": ["elemental Ar"]}, "capture_of_a_carrier": {"charge_before": 2, "captures": "electron", "zero_phonon_line_eV": 1.65, "relaxation_energy_eV": 0.83, "mean_phonon_energy_meV": 18, "huang_rhys_factor": 45.2, "classical_barrier_to_nonradiative_capture_eV": 0.2, "emission_width_at_300_K_eV": 0.5}}, "bader_charges": {"method": "Bader's partition of r²SCAN's density in our DFT code, on VASP's structures and spins, in units of e. They are usually much smaller than formal charges.", "by_the_cell's_charge": {"+2": {"guest": -0.1, "nearest_neighbours": [{"element": "In", "count": 2, "mean_charge": 0.99, "in_the_perfect_crystal": 0.97}, {"element": "Al", "count": 1, "mean_charge": 2.17, "in_the_perfect_crystal": 2.2}, {"element": "P", "count": 2, "mean_charge": -1.25, "in_the_perfect_crystal": -1.58}]}, "0": {"guest": -0.19, "nearest_neighbours": [{"element": "In", "count": 2, "mean_charge": 0.99, "in_the_perfect_crystal": 0.97}, {"element": "Al", "count": 2, "mean_charge": 2.17, "in_the_perfect_crystal": 2.2}, {"element": "P", "count": 6, "mean_charge": -1.56, "in_the_perfect_crystal": -1.59}]}}}, "second_code": {"method": "Our DFT code repeated the stable states in r²SCAN as single points on VASP's structures and spins, with its own PAW files and its own energies of the elements. It then searched each for a lower electronic state, with the spin free and the atoms held. The structures, the band edges, any change in a larger supercell and any hydrogen-like estimate are taken from the first calculation, so those aren't checked.", "levels_above_valence_band": {"(+2/0)": {"VASP_eV": 0.56, "dft_eV": 0.57, "difference_as_percent_of_the_gap": 0.2}}, "formation_energy_from_the_elements_in_mid_gap": {"VASP_eV": 4.74, "dft_eV": 4.71, "difference_as_percent": -0.6}, "search_by_charge": {"+2": "It found no state more than 0.05 eV lower.", "0": "It found no state more than 0.05 eV lower."}}, "g0w0": {"method": "Our DFT code ran G₀W₀ from r²SCAN, without spin–orbit coupling, on the host's own cell, with a k-mesh of 4×4×3, and on the defect's closed shells, with the supercell's 48 sites and one k-point. A closed shell's quasiparticle gives the level with the atoms held, and our own code corrects that for the cell's size, taking its charge as a point. VASP's energy of the relaxation that follows is added where an electron leaves, and subtracted where one arrives. A level that takes several electrons at once is the mean of its steps. These levels weren't converged in the cell's size or checked against measurements, and a d or f level can depend strongly on the functional from which G₀W₀ starts.", "host's_gap_eV": 2.49, "levels": {"(+2/0)": {"r²SCAN's_level_as_percent_of_HSE06's_gap": 25, "G₀W₀'s_level_above_its_valence_band_eV": 0.56, "as_percent_of_its_gap": 22, "steps": [{"from_charge": 2, "to_charge": 1, "G₀W₀'s_level_with_the_atoms_held_eV": 1.68, "r²SCAN's_relaxation_energy_eV": 0.83, "change_in_a_larger_supercell_eV": -0.13}, {"from_charge": 0, "to_charge": 1, "G₀W₀'s_level_with_the_atoms_held_eV": -0.29, "r²SCAN's_relaxation_energy_eV": 0.65, "change_in_a_larger_supercell_eV": 0.04}]}}}}, "HSE06": {"method": {"name": "HSE06 supercell at one k-point, with the atoms relaxed from where r²SCAN left them after a search in PBEsol, and corrected for its size, with r²SCAN's changes of energy in a larger supercell of 96 atoms", "program": "Our DFT code, after the semilocal runs in VASP 6.6.1, with our own scripts for the search, the relaxations and the size correction", "known_error": "As it's run here, against 9 measured levels of interstitials (all in Si or Ge), this method was 0.13 eV off on average, or 12% of the gap (28% at worst), where guessing mid-gap is 26% off. Any that it didn't find in the gap (2) count as at its edge. That missed our pass mark, since it lacked over a fifth of the levels. It gave no value for 1 more. The tests of the method as it's run here weren't blind: the calculation, and our rules for which values count, were refined after results on those cases had been seen, though nothing was fitted to them."}, "values": {"host_band_gap_eV": 2.27, "stable_charges": [2, 0], "further_charges_may_be_stable": true, "transition_levels": [{"charges": "+2/0", "above_valence_band_eV": 0.55, "below_conduction_band_eV": 1.72}]}}, "DD-RSH-CAM": {"method": {"name": "DD-RSH-CAM supercell at one k-point, with the atoms relaxed from where r²SCAN left them after a search in PBEsol, and corrected for its size, with r²SCAN's changes of energy in a larger supercell of 96 atoms", "program": "Our DFT code, after the semilocal runs in VASP 6.6.1, with our own scripts for the search, the relaxations and the size correction", "known_error": "As it's run here, against 9 measured levels of interstitials (all in Si or Ge), this method was 0.23 eV off on average, or 20% of the gap (54% at worst), and mostly too high, where guessing mid-gap is 26% off. Any that it didn't find in the gap (2) count as at its edge. That missed our pass mark, since it lacked over a fifth of the levels. It gave no value for 1 more. The tests of the method as it's run here weren't blind: the calculation, and our rules for which values count, were refined after results on those cases had been seen, though nothing was fitted to them."}, "values": {"host_band_gap_eV": 2.38, "stable_charges": [2, 0], "transition_levels": [{"charges": "+2/0", "above_valence_band_eV": 0.62, "below_conduction_band_eV": 1.76}]}}}, "formation_energy_from_the_elements_in_mid_gap": {"about": "The guest comes from its element at 0 K, and any atom that it replaces returns to its own, so no compound limits their chemical potentials. The Fermi level is in the middle of HSE06's gap, and each method has its own lowest charge there. The elements have r²SCAN's structures and magnetic orders in each method, but for weak moments and moves worth under 0.05 eV, and any change that r²SCAN found in a larger supercell is added in each. Unless it's noted otherwise, the r²SCAN and rev-vdW-DF2 values are VASP's, shifted by our DFT code's difference from it on single points in r²SCAN. The HSE06 value comes from the same code and supercells as its levels, with no dispersion forces. The rev-vdW-DF2 value comes from single points in VASP on r²SCAN's structures and spins, at each charge within 0.5 eV of the lowest in r²SCAN. HSE06's and rev-vdW-DF2's formation energies haven't been checked against measurements.", "r²SCAN": {"program": "VASP, shifted towards our DFT code", "charge": 0, "energy_eV": 4.71}, "HSE06": {"program": "our DFT code", "charge": 0, "energy_eV": 4.77, "by_charge_with_fermi_level_at_valence_band_top_eV": {"+2": 3.68, "0": 4.77}}, "rev-vdW-DF2": {"program": "VASP, shifted towards our DFT code", "charge": 0, "energy_eV": 4.32}, "agreement": {"on_the_sign": "they agree", "spread_eV": 0.45, "spread_as_percent_of_the_mean_size": 10}}, "explaining_quantities": {"about": "These are for the first supercell, and the charges that came out stable, except those whose energy is only an estimate. Each functional relaxes from the last one's structure, and stops once it's predicted to gain under 8 meV more (16 in r²SCAN, after its first step), so distances may be a few hundredths of an Å off its own minimum, or still the last one's. One k-point can split bonds that should be equal, by as much as 6% for a soft centre in a narrow gap, and so a splitting of that size doesn't show a real distortion. A guest's move off its site may be false too. Orbitals are Kohn–Sham ones at the supercell's one k-point, which misses the band edges, and count from that functional's own valence-band top with no correction for the cell's charge, so they aren't transition levels. The nearest atoms needn't all be bonded.", "host_band_edges_on_r²SCAN's_structure_with_the_mean_potentials_aligned": {"r²SCAN": {"valence_band_top_eV": 0.0, "conduction_band_bottom_eV": 1.92}, "HSE06": {"valence_band_top_eV": -0.27, "conduction_band_bottom_eV": 2.0}}, "host_static_permittivity_in_r²SCAN_principal_values": [10.9, 10.9, 11.0], "r²SCAN": {"moments_and_shares": "within VASP's atomic spheres", "by_charge": {"+2": {"nearest_atoms_Å": {"Al": [2.53], "P": [2.83, 3.04], "In": [3.01, 3.13]}, "largest_move_of_a_host_atom_Å": 1.55, "the_cell's_moment_μB": 0, "highest_filled_orbital": {"eV": -0.36, "percent_on_the_guest": 0}, "lowest_empty_orbital": {"eV": 1.63, "percent_on_the_guest": 5}}, "0": {"nearest_atoms_Å": {"Al": [2.57, 2.59], "In": [2.68, 2.69], "P": [2.88, 2.93, 2.94, 2.94, 2.95, 2.99]}, "largest_move_of_a_host_atom_Å": 0.26, "the_cell's_moment_μB": 0, "highest_filled_orbital": {"eV": -0.29, "percent_on_the_guest": 4}, "lowest_empty_orbital": {"eV": 2.15, "percent_on_the_guest": 1}}}}, "HSE06": {"moments_and_shares": "Hirshfeld's and Voronoi's, in our DFT code", "by_charge": {"+2": {"nearest_atoms_Å": {"Al": [2.51], "P": [2.81, 3.04], "In": [3.02, 3.14]}, "largest_move_of_a_host_atom_Å": 1.55, "the_cell's_moment_μB": 0, "highest_filled_orbital": {"eV": -0.39, "percent_on_the_guest": 0}, "lowest_empty_orbital": {"eV": 2.11, "percent_on_the_guest": 3}}, "0": {"nearest_atoms_Å": {"Al": [2.58, 2.59], "In": [2.7, 2.71], "P": [2.88, 2.91, 2.91, 2.92, 2.93, 2.96]}, "largest_move_of_a_host_atom_Å": 0.27, "the_cell's_moment_μB": 0, "highest_filled_orbital": {"eV": -0.33, "percent_on_the_guest": 2}, "lowest_empty_orbital": {"eV": 2.54, "percent_on_the_guest": 1}}}}, "DD-RSH-CAM": {"moments_and_shares": "Hirshfeld's and Voronoi's, in our DFT code", "by_charge": {"+2": {"nearest_atoms_Å": {"Al": [2.51], "P": [2.82, 3.05], "In": [3.02, 3.13]}, "largest_move_of_a_host_atom_Å": 1.55, "the_cell's_moment_μB": 0, "highest_filled_orbital": {"eV": -0.38, "percent_on_the_guest": 0}, "lowest_empty_orbital": {"eV": 2.24, "percent_on_the_guest": 3}}, "0": {"nearest_atoms_Å": {"Al": [2.58, 2.59], "In": [2.69, 2.7], "P": [2.88, 2.91, 2.91, 2.92, 2.93, 2.96]}, "largest_move_of_a_host_atom_Å": 0.27, "the_cell's_moment_μB": 0, "highest_filled_orbital": {"eV": -0.32, "percent_on_the_guest": 2}, "lowest_empty_orbital": {"eV": 2.66, "percent_on_the_guest": 1}}}}}, "structure": {"host": {"relaxed_in": "r²SCAN", "relaxed_by": "our DFT code", "cell": {"a": 4.016, "c": 5.694}, "sites": [["In", "1a", 0, 0, 0], ["Al", "1c", 0.5, 0.5, 0.5], ["P", "2g", 0, 0.5, 0.2724]], "starting_structure": "a calculated one, made by putting other elements into a structure from the Materials Project or the Crystallography Open Database and relaxing it with the learned potential PET-OMat"}, "defect_in_r²SCAN": {"supercell_vectors_Å": [[-4.016, -8.033, -5.694], [4.016, -8.033, 5.694], [-8.033, 4.016, 5.694]], "the_16_nearest_atoms_from_the_guest_by_charge_Å": {"+2": [["Al", -0.08, -1.53, -2.01], ["P", -0.11, 2.81, 0.22], ["In", 2.04, 1.66, 1.48], ["P", -0.06, -3.04, -0.22], ["In", -2.23, 1.67, 1.43], ["P", 1.92, -0.62, 2.78], ["P", -2.04, -0.55, 2.75], ["In", 1.96, -2.65, 1.23], ["P", -2.06, -0.63, -2.81], ["P", 1.92, -0.76, -2.92], ["In", -2.1, -2.64, 1.29], ["Al", -0.06, 3.37, -1.96], ["P", 3.83, 1.36, -0.23], ["Al", 3.82, -0.67, -1.47], ["Al", -0.07, -0.65, 4.11], ["P", -4.03, 1.36, -0.3]], "0": [["Al", -0.01, -2.06, 1.54], ["Al", -0.01, 2.08, 1.53], ["In", 2.24, 0.02, -1.47], ["In", -2.22, -0.01, -1.52], ["P", -0.02, 0.01, 2.88], ["P", -2.09, 2.05, 0.14], ["P", -2.09, -2.05, 0.17], ["P", 2.1, -2.04, 0.19], ["P", 2.09, 2.07, 0.19], ["P", 0.01, 0.01, -2.99], ["Al", -0.01, -1.99, -4.24], ["Al", -0.01, 2.01, -4.23], ["In", -1.99, -4.01, -1.39], ["In", 2.05, -4.01, -1.37], ["In", 2.01, 4.04, -1.37], ["In", -2.03, 4.03, -1.39]]}}}, "notes": {"on all the methods": ["Where this defect is positive, the Ar atom itself probably stays neutral, and the carriers lie mostly on the host's atoms, so those levels aren't Ar's own. It wasn't tested whether the same distortion would hold them without the Ar, and no barrier to it was calculated.", "Charges from +4 to −2 were calculated, in a supercell of 48 atoms whose images lie 10.6 Å apart. There, at one mean-value k-point, away from Γ, VASP relaxed 152 defect structures with PBEsol, and then, with r²SCAN, the best at each charge that the defect held. A relaxation stops, often at its first step in the second functional, once it is predicted to gain under 4 meV more in the first or 8 meV in the second (16 after its first step), and that gain is counted. One that runs out of steps may have up to 50 meV left. The size correction (after Kumagai and Oba) uses a static permittivity of 10.9 to 11.0 by axis. Of the structures in PBEsol, 100 began from random places, at charges of +4, +3, +2, +1 and 0, and 25 of these came to no usable end. An earlier best structure at each such charge was also relaxed further in PBEsol, towards a tolerance of 0.2 meV. Where PBEsol left other forms near the best there, the lowest few were relaxed in r²SCAN too. Last, eight in PBEsol began from the best structure of a nearby charge. That stage, with its finds carried to nearby charges, lowered the first supercell's own state by 0.08 eV at +3, 1.61 eV at +2 and 0.26 eV at +1. Since the first supercell's size can decide between close structures, three more of them, at charges of +2 and +1, were relaxed in r²SCAN in a larger one too. For the charge +2 such a structure lies 0.11 eV (5% of HSE06's gap) below the earlier choice there, and about level with it in the first supercell. It takes that one's place in both cells. A structure that was replaced didn't go on to the hybrids, in which it could be the lower.", "Only its likeliest places and some random ones were calculated, so a lower one may have been missed.", "A guest that takes a host atom's site, and leaves that atom between the others, can count as this defect too, but the search often misses such forms. The values aren't compared with those of the two as separate defects, which may cost less.", "Only the nearest neighbours are listed, so longer bonds may be left out.", "Every value leaves out spin–orbit coupling, which in r²SCAN narrows the host's gap by 0.05 eV (3%).", "The host was relaxed with its symmetry kept. On a coarser k-mesh that both codes took, VASP's gap with the supercell's PAW files differs from our DFT code's in HSE06 by +0.003 eV (+0.1%), and in DD-RSH-CAM by +0.011 eV (+0.5%).", "DD-RSH-CAM's share of exact exchange comes from the electronic permittivity in r²SCAN, and wasn't made self-consistent. Fitted to the screening in the random-phase approximation on r²SCAN's bands, its inverse range is 1.22 Å⁻¹.", "The search can still miss a lower structure. In 91 settled defects of a random sample, twelve further random starting structures at each charge that they held lowered the least energy at some Fermi level by over 0.1 eV in 11, in r²SCAN's first supercell. The median of those falls was 0.4 eV (17% of the gap), and the largest 1.9 eV. Counting unstable charges too, 27 of 424 states fell by over 0.1 eV. This record's search had one more round than was tested there, and how often that still misses a structure wasn't measured.", "At a charge of +3 and +1, the search's last stage replaced its earlier state, for a gain of under 0.5 eV. That earlier state could still be the lower in a larger supercell or a hybrid.", "To scale any error here, 0.1 eV is 4.4% of this crystal's gap in HSE06. The tests and other runs of ours that the methods' notes cite mostly used earlier builds of the programs."], "on r²SCAN": ["Aligned by the mean electrostatic potential, HSE06's valence-band top lies 0.27 eV below r²SCAN's, and its conduction-band bottom 0.08 eV above r²SCAN's, whose gap is 1.92 eV with the supercell's settings. Unless it is said below, a deep level stays put while those edges move, so its depth changes by that edge's shift.", "With r²SCAN, VASP also relaxed the states that are stable or nearly so in a larger supercell, of 96 atoms whose images lie 13.9 Å apart, and corrected them likewise. That changed their energies by +0.08 eV at +2, −0.05 eV at +1 and −0.01 eV at 0. The results include those changes, while the structures and the relaxation that follows a capture are the first cell's. Any other charge takes the change of the nearest one that was repeated, or of that one's earlier structure where the larger cell chose another. Counting from the valence-band top, and with the structures that the larger cell chose, the first cell alone gave (+2/0) at 0.61 eV.", "The level (+2/0) takes more than one electron at once, but there the charge +1 lies 0.06 eV higher, so near that a negative U isn't shown.", "At a charge of 0, it has 2 Al at 2.58 Å, 2 In at 2.69 Å and 6 P at 2.88 to 2.99 Å. At a charge of +2, it has 1 Al at 2.53 Å, 2 P at 2.83 to 3.04 Å and 2 In at 3.01 to 3.13 Å, and one P atom has moved 1.5 Å away from it, and two P have formed a bond of 2.27 Å.", "At a charge of +2 the defect can capture an electron from the conduction-band bottom, which frees 1.65 eV. The atoms then move, by 6.3 amu^½ Å in mass-weighted distance, and give 0.83 eV to phonons, so the emission peaks at 0.81 eV. By the forces that set off that motion, the phonons' mean energy is 18 meV, and so the Huang–Rhys factor is 45. That makes the band 0.29 eV wide at half its height in the cold, and 0.50 eV at 300 K. The two states' parabolas cross 0.20 eV up, which is the classical barrier to capture without light. Any error in HSE06's gap passes into these energies. This capture is at the level (+2/+1), 0.62 eV above the valence-band top and 1.65 eV below the conduction-band bottom. That isn't among the levels above, since the state at a charge of +1 misses being stable by 0.06 eV where it comes nearest. In that state, with one unpaired electron and 63% of the atoms' spin on one P, it has 1 Al at 2.41 Å, 1 P at 2.70 Å and 1 In at 3.08 Å, and one P atom has moved 1.5 Å away from it. Stiff modes rule the phonons' mean energy, so the Huang–Rhys factor is a lower bound. In our tests of an earlier version of this method in GaN, emission peaks were 0.15 to 0.9 eV too low, or 4 to 26% of its gap.", "With the Fermi level at the valence-band top, the formation energy is 4.62 eV at a charge of +3. By these runs that charge is never stable, and in a larger cell the defect may not keep it.", "The size correction reaches 2.8 eV in the first supercell, so the energy at a charge of +4 is less sure.", "The chemical potentials rest on energies at 0 K in r²SCAN, by our DFT code, of the elements, the host and any competing phases, each relaxed within its symmetry and searched for lower magnetic states in small cells. Those phases were picked from lists of known and predicted crystals by earlier calculations and learned potentials' estimates, so one may have been missed. Unmeasured cells that seem to be only the host with a little of the guest weren't counted."], "on HSE06": ["Our DFT code then relaxed the perfect cell and five of the defect's structures in HSE06, on the same lattice. The perfect cell's atoms hardly moved. The valence-band top and the gap of 2.27 eV are HSE06's by our DFT code for the crystal's own cell, whose atoms were relaxed likewise, but on a k-mesh and with its symmetry kept. That hardly changed the gap.", "At each structure's end our DFT code searched for a lower electronic state, with the net spin free. The atoms were held in that search, so it can miss a state that is lower only once they have moved. For the states that count it found none more than 0.03 eV lower.", "With r²SCAN, VASP also relaxed the states that are stable or nearly so in a larger supercell, of 96 atoms whose images lie 13.9 Å apart, and corrected them likewise. That changed their energies by +0.08 eV at +2, −0.05 eV at +1 and −0.01 eV at 0. HSE06 wasn't run in that cell, and its energies at those charges are given the same changes. Any other charge takes the change of the nearest one that was repeated, or of that one's earlier structure where the larger cell chose another.", "As the Fermi level rises through the gap, the defect's charge goes from +2 to 0. (+2/0) lies 0.55 eV above the valence-band top and 1.72 eV below the conduction-band bottom. It takes more than one electron at once, but there the charge +1 lies 0.10 eV higher, so near that a negative U isn't shown. No negative state was found to be stable in the gap.", "Counting from the valence-band top, the study from r²SCAN's energies, in the same gap, has (+2/0) at 0.56 eV.", "At a charge of 0, it has 2 Al at 2.58 Å, 2 In at 2.70 Å and 6 P at 2.88 to 2.96 Å. At a charge of +2, it has 1 Al at 2.51 Å, 2 P at 2.81 to 3.04 Å and 2 In at 3.02 to 3.14 Å, and one P atom has moved 1.5 Å away from it, and two P have formed a bond of 2.27 Å.", "The defect's own relaxation in HSE06 gained 0.01 eV at +4, 0.25 eV at +3, 0.01 eV at +2, 0.01 eV at +1 and 0.01 eV at 0.", "The following capture's numbers are only for information, and aren't settled, since one of its two states isn't counted as stable. At a charge of +2 the defect can capture an electron from the conduction-band bottom, which frees 1.62 eV. The atoms then move, by 6.4 amu^½ Å in mass-weighted distance, and give 0.86 eV to phonons, so the emission peaks at 0.76 eV. By the forces that set off that motion, the phonons' mean energy is 19 meV, and so the Huang–Rhys factor is 46. That makes the band 0.30 eV wide at half its height in the cold, and 0.51 eV at 300 K. The two states' parabolas cross 0.17 eV up, which is the classical barrier to capture without light. Any error in HSE06's gap passes into these energies. This capture is at the level (+2/+1), 0.64 eV above the valence-band top and 1.62 eV below the conduction-band bottom. That isn't among the levels above, since the state at a charge of +1 misses being stable by 0.10 eV where it comes nearest. In that state, with one unpaired electron and 56% of the atoms' spin on one P, it has 1 Al at 2.40 Å, 1 P at 2.68 Å and 1 In at 3.08 Å, and one P atom has moved 1.4 Å away from it."], "on DD-RSH-CAM": ["Our DFT code then relaxed the perfect cell and five of the defect's structures in DD-RSH-CAM, on the same lattice. The perfect cell's atoms moved by up to 0.01 Å, which gained 0.00 eV, and the defect's structures were given the same moves beforehand. The valence-band top and the gap of 2.38 eV are DD-RSH-CAM's by our DFT code for the crystal's own cell, whose atoms were relaxed likewise, but on a k-mesh and with its symmetry kept. That hardly changed the gap. DD-RSH-CAM's share of exact exchange falls from 100% at short range to 12% at long range, which is the inverse of the crystal's electronic permittivity, and is half way between at 0.4 Å.", "At each structure's end our DFT code searched for a lower electronic state, with the net spin free. The atoms were held in that search, so it can miss a state that is lower only once they have moved. For the states that count it found none more than 0.03 eV lower.", "With r²SCAN, VASP also relaxed the states that are stable or nearly so in a larger supercell, of 96 atoms whose images lie 13.9 Å apart, and corrected them likewise. That changed their energies by +0.08 eV at +2, −0.05 eV at +1 and −0.01 eV at 0. DD-RSH-CAM wasn't run in that cell, and its energies at those charges are given the same changes. Any other charge takes the change of the nearest one that was repeated, or of that one's earlier structure where the larger cell chose another.", "As the Fermi level rises through the gap, the defect's charge goes from +2 to 0. (+2/0) lies 0.62 eV above the valence-band top and 1.76 eV below the conduction-band bottom. It takes more than one electron at once (negative U), and there the charge +1 lies 0.10 eV higher. No negative state was found to be stable in the gap.", "Counting from the valence-band top, the study from r²SCAN's energies, in HSE06's gap of 2.3 eV, has (+2/0) at 0.56 eV. That puts (+2/0) 1.70 eV below HSE06's conduction-band bottom.", "At a charge of 0, it has 2 Al at 2.58 Å, 2 In at 2.70 Å and 6 P at 2.88 to 2.96 Å. At a charge of +2, it has 1 Al at 2.51 Å, 2 P at 2.82 to 3.05 Å and 2 In at 3.02 to 3.13 Å, and one P atom has moved 1.6 Å away from it, and two P have formed a bond of 2.27 Å.", "At a charge of +4 it can rearrange, but the best such structure that was found misses being stable by 0.77 eV where it comes nearest: it has 2 In at 2.76 to 2.94 Å, 2 P at 2.88 to 3.28 Å and 1 Al at 3.21 Å, and one P atom has moved 1.7 Å away from it, and two P have formed a bond of 2.22 Å.", "The defect's own relaxation in DD-RSH-CAM gained 0.01 eV at +4, 0.20 eV at +3, 0.01 eV at +2, 0.01 eV at +1 and 0.01 eV at 0.", "The following capture's numbers are only for information, and aren't settled, since one of its two states isn't counted as stable. At a charge of +2 the defect can capture an electron from the conduction-band bottom, which frees 1.65 eV. Its luminescence isn't settled, since a carrier has a wide orbital, which in so small a cell gains too much by exchange with itself, so these numbers are only for information. The atoms then move, by 6.4 amu^½ Å in mass-weighted distance, and give 0.84 eV to phonons, so the emission peaks at 0.81 eV. By the forces that set off that motion, the phonons' mean energy is 19 meV, and so the Huang–Rhys factor is 45. That makes the band 0.30 eV wide at half its height in the cold, and 0.50 eV at 300 K. The two states' parabolas cross 0.20 eV up, which is the classical barrier to capture without light. Any error in DD-RSH-CAM's gap passes into these energies. This capture is at the level (+2/+1), 0.72 eV above the valence-band top and 1.65 eV below the conduction-band bottom. That isn't among the levels above, since the state at a charge of +1 misses being stable by 0.10 eV where it comes nearest. In that state, with one unpaired electron and 55% of the atoms' spin on one P, it has 1 Al at 2.40 Å, 1 P at 2.69 Å and 1 In at 3.08 Å, and one P atom has moved 1.5 Å away from it."]}, "run_times": ["HSE06 single point, with a search for lower states, in our DFT code, 2 runs (48 to 49 atoms): 107 to 178 s each on 8 vCPUs (AMD EPYC, Intel Xeon).", "HSE06 relaxation, with a search for lower states, in our DFT code, 7 runs (48 to 49 atoms): 47 to 1,320 s each on 8 vCPUs (AMD EPYC, Intel Xeon).", "HSE06 band edges of the host in our DFT code, 2 runs (4 atoms): 12 to 17 s each on 16 vCPUs (Intel Xeon).", "HSE06 relaxation of the host's own cell in our DFT code (4 atoms): 10 s on 8 vCPUs (Intel Xeon).", "DD-RSH-CAM single point, with a search for lower states, in our DFT code, 2 runs (48 to 49 atoms): 170 to 440 s each on 8 vCPUs (Intel Xeon).", "DD-RSH-CAM relaxation, with a search for lower states, in our DFT code, 7 runs (48 to 49 atoms): 112 to 772 s each on 8 vCPUs (AMD EPYC, Intel Xeon).", "DD-RSH-CAM band edges of the host in our DFT code, 2 runs (4 atoms): 14 to 15 s each on 16 vCPUs (Intel Xeon).", "DD-RSH-CAM relaxation of the host's own cell in our DFT code (4 atoms): 28 s on 8 vCPUs (Intel Xeon).", "HSE06 single point of a reference in our DFT code (1 atoms): 5 s on 8 vCPUs (AMD EPYC).", "r²SCAN single point, with a search for lower states, in our DFT code, 3 runs (48 to 49 atoms): 26 to 70 s each on 8 vCPUs (AMD EPYC, Intel Xeon).", "r²SCAN single point of a reference in our DFT code (1 atoms): 5 s on 8 vCPUs (AMD EPYC).", "G₀W₀ of the host in our DFT code (4 atoms): 7 s on 16 vCPUs (AMD EPYC).", "G₀W₀ of a doped supercell in our DFT code, 2 runs (49 atoms): 34 to 58 s each on 16 vCPUs (AMD EPYC)."]}